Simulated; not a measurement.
{"formula": "Y2Pt3AuSi4", "space_group": "P-4m2", "property": "electric field gradients and quadrupole couplings", "method": {"name": "r²SCAN", "program": "dft", "known_error": "These runs use's own PAW data, which differ from the ground state's."}, "notes": ["The gradients are for atoms at rest. Vzz is the tensor's principal value of largest size. A coupling is the size of eQVzz/h, for the isotope's tabulated quadrupole moment Q (Stone, IAEA, INDC(NDS)-0833, 2021). A site's number counts its element's sites in the structure's order.", "Spin–orbit coupling is left out, which can move the gradients at and beside Pt and Au. In our tests it moved some heavy elements' by next to nothing, and Bi's in Bi₂Se₃ by over half."], "caution": "Some of these results are doubtful; see the notes after them.", "values": {"sites": {"Y": {"Vzz_1e21_V_per_m2": 2.2, "asymmetry": 0.42}, "Pt1": {"Vzz_1e21_V_per_m2": -12.7, "asymmetry": 0.0}, "Pt2": {"Vzz_1e21_V_per_m2": null}, "Au": {"Vzz_1e21_V_per_m2": -8.71, "asymmetry": 0.0, "Vzz_axis": "along c", "isotope": "197Au", "quadrupole_coupling_size_MHz": 115, "highest_NQR_line_MHz": 57.6}, "Si1": {"Vzz_1e21_V_per_m2": -2.04, "asymmetry": 0.0}, "Si2": {"Vzz_1e21_V_per_m2": -2.1, "asymmetry": 0.0}, "Si3": {"Vzz_1e21_V_per_m2": 0.91, "asymmetry": 0.28}}}, "structure": {"cell": {"a": 4.206, "c": 9.87}, "sites": [["Y", "2g", 0, 0.5, 0.2544], ["Pt", "1a", 0, 0, 0], ["Pt", "2g", 0, 0.5, 0.6207], ["Au", "1b", 0.5, 0.5, 0], ["Si", "1c", 0.5, 0.5, 0.5], ["Si", "1d", 0, 0, 0.5], ["Si", "2g", 0, 0.5, 0.8609]], "relaxed_in": "r²SCAN", "starting_structure": "a calculated one from the Alexandria database"}, "ground_state": {"method": "r²SCAN", "program": "dft", "energy_above_hull_meV_per_atom": 0, "magnetic_order": "none"}, "notes_on_the_results": {"notes": ["In 10²¹ V/m², Vzz comes out as −0.12 (asymmetry 0.92) at Pt2. That isn't given as a value, since it changes much with the k-points.", "By Löwdin's projections in the DFT code, Au's d orbitals hold 9.54 electrons, and dxy + dx²−y² − (dxz + dyz)/2 − dz² is +0.02, with z along the axis of Vzz. These counts move charge from anions to cations, so they compare only between sites with like neighbours, and to about 0.03 electron. A positive imbalance makes Vzz more positive, but uneven p orbitals, which aren't counted, often outweigh it.", "The gradient at Pt1 is what is left of large parts that cancel.", "The gradient at Au is less sure than the known error says. Those of linear gold(I) were 11 to 38% too small, and those of square-planar gold(III) up to 1.9 mm/s off, most of all where the measured one is near zero.", "At Y, Pt1, Si1, Si2 and Si3, a coarser mesh of k-points may change the gradient by up to a quarter, or by 0.04 × 10²¹ V/m² where it is small.", "We haven't compared a gradient at Pt1 with measurement, so the known error doesn't cover it.", "Where the asymmetry is near 1, Vzz's sign and axis say little."]}, "run_times": {"this_property": ["r²SCAN single point with electric field gradients (10 atoms, 2,250 k-points): 2.1 min on 4 vCPUs (Intel Xeon).", "r²SCAN single point with electric field gradients on a coarser k-mesh as a check (10 atoms, 1,152 k-points): 95 s on 4 vCPUs (Intel Xeon).", "r²SCAN single point (10 atoms, 486 k-points): 30 s on 4 vCPUs (AMD EPYC).", "Together these used 17 vCPU-minutes."]}}